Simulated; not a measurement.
{"formula": "CoPdO2", "space_group": "R-3m", "property": "the thermal expansion, the Grüneisen parameter, and the volume and bulk modulus when warm", "method": {"name": "quasi-harmonic phonons, starting from the crystal as relaxed in r²SCAN+U (U = 2.3 eV on Co)", "program": "The DFT code; the learned potential PET-OMAD; the learned potential PET-MAD; the learned potential PET-OMat", "settings": {"functional": "PBEsol", "axes": false}, "run_in": "PBEsol", "by_quantity": ["bulk modulus: PBEsol, Reuss's bound at 300 K, on the crystal relaxed again in that", "Grüneisen parameter: PBEsol, quasi-harmonic to first order, at 300 K, on the crystal relaxed again in that", "heat capacity: PBEsol, quasi-harmonic to first order, at constant pressure, with the electrons' part, if any, at 300 K, on the crystal relaxed again in that", "linear thermal expansion: PBEsol, quasi-harmonic to first order, at 300 K, on the crystal relaxed again in that; a mean over directions", "mean linear thermal expansion: PBEsol, quasi-harmonic to first order, on the crystal relaxed again in that; a mean over directions"], "in_general": "Phonons at a few wavevectors are calculated with the crystal pulled and pushed, after relaxing it in the chosen functional. Grüneisen's relation gives the expansion, at the volume of 0 K. Further anharmonicity and magnetic disorder are left out. For 50 simple crystals at 300 K, PBEsol and r²SCAN were typically 5–10% off measurement, and one time in ten a quarter off (Adachi, 2009; Corruccini and Gniewek, 1961; others). The DFT code gives the forces and stresses. Our own scripts take the compliance and the phonons by finite differences, and sum over the modes. Learned potentials, on structures that they relaxed, usually guide the choice of wavevectors and swelling.", "caveats": ["Learned potentials only chose its wavevectors and screened its stability.", "This first-order formula was chosen here over the full quasi-harmonic one because it matched measured expansions better, and this crystal may have been among those compared."]}, "structure": {"cell": {"a": 2.829, "c": 17.764}, "sites": [["Co", "3a", 0, 0, 0], ["Pd", "3b", 0, 0, 0.5], ["O", "6c", 0, 0, 0.3877]], "relaxed_in": "r²SCAN+U (U = 2.3 eV on Co)", "starting_structure": "a calculated one from the Materials Project"}, "values": {"mean_linear_thermal_expansion_at_300_K_by_PBEsol_in_10⁻⁶/K": 6.4, "mean_linear_thermal_expansion_from_300_to_1000_K_by_PBEsol_in_10⁻⁶/K": 8.2, "mean_Grüneisen_parameter_at_300_K_by_PBEsol": 1.41, "thermal_pressure_coefficient_at_300_K_by_PBEsol_in_MPa/K": 4.17, "Reuss_bulk_modulus_at_300_K_by_PBEsol_in_GPa": "214.0 (and 223.5 at 0 K without vibrations)", "heat_capacity_at_constant_pressure_at_300_K_by_PBEsol_in_J/(K·mol_of_atoms)": 18.2, "volume_at_300_K_with_vibrations_by_PBEsol_in_Å³_per_atom": "10.18 (and 10.08 without them)", "mean_linear_thermal_expansion_at_300_K_in_the_full_quasi-harmonic_approximation_by_PBEsol_in_10⁻⁶/K": 6.6, "share_of_the_positive_part_of_the_expansion_at_300_K_that_modes_with_a_negative_Grüneisen_parameter_cancel_by_PBEsol_in_%": 0}, "notes_on_the_results": {"notes": ["Thermal expansion, quasi-harmonic to first order, in the DFT code with PBEsol, after relaxing the crystal again in that method, to 10.08 Å³ per atom. The calculation is without spin, as the crystal had no moments in r²SCAN+U. The phonons are frozen waves at 2 special wavevectors, in supercells of up to 16 atoms, with the crystal pulled and pushed by up to 0.8%. The wavevectors were chosen by the learned potentials PET-OMAD and PET-MAD, which give 6.1 and 5.1 × 10⁻⁶/K for the mean coefficient, on structures that the potentials relaxed and DFT didn't. In our tests such a set typically missed a denser one's mean coefficient by 1%, and one time in ten by 4%.", "At 300 K the mean linear coefficient is 6.4 × 10⁻⁶/K. The mean coefficient is 2.4 at 100 K, 4.8 at 200 K, 7.3 at 400 K, 7.9 at 500 K, 8.5 at 700 K, 8.9 at 1000 K and 9.2 at 1300 K, and averages 8.2 from 300 to 1000 K. The modes and the stiffness are kept as at 0 K, so a real crystal's coefficient usually rises further when hot.", "At 300 K the coefficient is the mean Grüneisen parameter, 1.41, times the heat capacity, 2.95 J/(K cm³), over three times the bulk modulus, 216.8 GPa by Reuss's bound, all at the volume that zero-point motion gives at 0 K. The first two multiply to the thermal pressure coefficient, by which the pressure rises at fixed volume: 4.17 MPa/K. The full quasi-harmonic approximation, which lets the crystal soften as it swells and here, as a simplification, takes each frequency as a straight line in the strain, gives 6.6 × 10⁻⁶/K, which is no surer.", "The lower half of the modes, at 220 cm⁻¹ on average and with 49% of their kinetic energy on Pd, have a Grüneisen parameter of 1.36, and add 3.9 × 10⁻⁶/K to the mean coefficient. For the upper half (593 cm⁻¹, 89% on O) those are 1.45 and 2.4. In our test, a finer set of wavevectors typically moved such a parameter by under 0.1, but by up to 0.4, and a frequency by up to 6%. The electrons add 0.1 × 10⁻⁶/K to the mean coefficient. No mode at these wavevectors has a negative Grüneisen parameter.", "Zero-point motion changes the static crystal's volume by +0.76%, and warming to 300 K by a further +0.31%, which makes 10.18 Å³ per atom. That takes the bulk modulus from the static crystal's 223.5 GPa to 214.0. The heat capacity at 300 K is 18.0 J/(K·mol of atoms) at constant volume, and 18.2 at constant pressure. Of each, 0.2 is the electrons'.", "The calculated modes' frequencies follow, in cm⁻¹ at the volume of 0 K, with each one's Grüneisen parameter under an even pressure in brackets. At q = (0, 1/4, 1/2), which stands for 50.0% of the zone: 101 (1.23), 118 (1.16), 159 (2.06), 207 (0.64), 268 (1.06), 302 (1.27), 511 (1.24), 523 (1.54), 618 (1.47), 619 (1.37), 645 (1.41), 679 (1.38). At q = (1/4, 1/4, 0), which stands for 50.0% of the zone: 136 (2.33), 179 (2.71), 182 (1.15), 293 (0.68), 309 (0.80), 391 (0.97), 502 (1.67), 550 (1.43), 584 (1.60), 598 (1.31), 634 (1.56), 647 (1.42). Here q is in the reciprocal axes of the conventional cell.", "In DFT the crystal is stable at the wavevectors that were calculated, near the volume that zero-point motion gives it, and hasn't been tested elsewhere. The electrons are smeared by 0.25 eV, which can hide an instability that comes from states near the Fermi level. The crystal is stable throughout the zone in the learned potentials PET-OMAD, PET-MAD and PET-OMat, on structures that the potentials relaxed and DFT didn't. Left out are defects, melting and other changes of phase, and any anharmonicity beyond the modes' shift with strain."], "on_the_method": {"caveats": ["The wavevectors were chosen by the learned potentials PET-OMAD and PET-MAD, which give 6.1 and 5.1 × 10⁻⁶/K for the mean coefficient, on structures that the potentials relaxed and DFT didn't. In our tests such a set typically missed a denser one's mean coefficient by 1%, and one time in ten by 4%.", "For the upper half (593 cm⁻¹, 89% on O) those are 1.45 and 2.4. In our test, a finer set of wavevectors typically moved such a parameter by under 0.1, but by up to 0.4, and a frequency by up to 6%."]}}, "run_times": {"this_calculation": ["PBEsol single point, 27 runs: from 3 s (4 atoms, 256 k-points) to 45 s (16 atoms, 180 k-points) on 4 vCPUs (AMD EPYC), summing to 12 min.", "PBEsol relaxation (4 atoms, 1,323 k-points, 6 steps): 14 s on 4 vCPUs (AMD EPYC).", "PBEsol relaxation (4 atoms, 5,776 k-points, 4 steps): 5 s on 16 vCPUs (AMD EPYC).", "The learned potential PET-OMAD, relaxation, and quasi-harmonic phonons in supercells (4-atom unit cell): 31 s on 4 vCPUs (AMD EPYC).", "The learned potential PET-MAD, relaxation, and quasi-harmonic phonons in supercells (4-atom unit cell): 33 s on 4 vCPUs (AMD EPYC).", "The learned potential PET-OMat, relaxation, and quasi-harmonic phonons in supercells (4-atom unit cell): 30 s on 4 vCPUs (AMD EPYC).", "Together these used 57 vCPU-minutes."]}}